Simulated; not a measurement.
{"formula": "In8Ga", "space_group": "I4/mmm", "property": "Bader charges", "method": {"name": "r²SCAN, with Bader's analysis of the density", "program": "our DFT code", "known_error": "In our tests on over 100 crystals, our DFT code's and VASP's mean charges of an element differed by 0.01 e in the median, and by about 0.3 e at most, in perchlorates, where our DFT code's match a calculation with all the electrons."}, "notes": ["A Bader charge is not an oxidation state: in a salt it's usually smaller, and in an alloy it also counts how the atoms share the space.", "Our own script averages the atoms' charges, and gives any maximum of the density on a bond between two like atoms of a non-metal or metalloid to those atoms.", "Electrons between the atoms, as in an electride, count as an atom's unless the density has a maximum there."], "values": {"mean_charges_e": {"In": 0.02, "Ga": -0.14}, "mean_basin_volumes_Å3": {"In": 25.6, "Ga": 22.9}}, "structure": {"cell": {"a": 9.781, "c": 4.763}, "sites": [["In", "8h", 0.3367, 0.3367, 0], ["In", "8i", 0.3293, 0, 0], ["Ga", "2a", 0, 0, 0]], "relaxed_in": "r²SCAN", "starting_structure": "a calculated one from the Alexandria database"}, "ground_state": {"method": "r²SCAN", "program": "our DFT code", "energy_above_hull_meV_per_atom": 47, "magnetic_order": "none"}, "run_times": {"this_property": ["Our DFT code, r²SCAN single point with Bader charges (9 atoms, 375 k-points): 23 s on 4 vCPUs (AMD EPYC)."]}}